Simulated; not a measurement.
{"formula": "Cu2Fe3P6TeO24", "space_group": "P1", "property": "orbital make-up of the electronic states", "method": {"name": "r²SCAN+U (U = 3 eV on Cu and 2.5 eV on Fe), with Löwdin's projections of the states", "program": "our DFT code", "known_error": "In our tests on eleven compounds of Cr to Ni, VASP's U, which acts on other orbitals than our DFT code's, gave the d states 1 to 9 points more of the valence edge, in one made the lowest empty state another band's, and moved the d states' centre up by up to 0.4 eV and the anion's p down by up to 0.6 in the five where those were compared, while another choice of orbitals often changes a share by 10 to 60% of itself."}, "notes": ["Our DFT code projects the states on free atoms' orbitals, made orthogonal by Löwdin's method, and our own script averages over energy, so counts and shares are approximate.", "A shell's centre is the mean energy of the middle 80% of its filled states, over all its element's atoms, and its marks are the means around their 10% and 90% points. Its count includes its share of the bonds, so a formally empty shell has one too.", "Energies are from the valence-band top, and states are counted down to −12 eV, or −17 for Te 5s. A shell may have gaps between its marks, so its centre is a mean and needn't be a level. Weight in a distant band can pull a mark far out, and the centre too.", "The U lowers the filled states of the shell that it acts on and raises the empty ones, so these figures depend on its size.", "The shares of the highest filled and the lowest empty state are means over any states that are degenerate with them. Those within 0.3 eV can differ, since a flatter band nearby can outweigh that state.", "The rest of the states lies in shells that aren't named, such as most elements' outer s, or in no orbital, as between the atoms. Most metals' empty p shells aren't projected on, so their neighbours' counts and shares take in part of that weight.", "These states are calculated without spin–orbit coupling, which would split Te 5p.", "The remaining notes are on the crystal's structure and ground state.", "In our tests on ten oxides and oxychlorides of divalent Cu, the gap in r²SCAN with a U missed measured ones by 0.4 eV on average, and was from 1.0 too narrow to 0.4 too wide.", "r²SCAN+U can choose the wrong magnetic order, or give one to a crystal that really has none.", "Where Cu is beyond divalent, the gap and the moments can be false: r²SCAN with a U gave both to LaCuO₃, whose films are paramagnetic metals (Wang et al., arXiv:2504.07369, 2025).", "With a U, an order of the d orbitals can distort a crystal far more than it really does."], "caution": "Some of these results are doubtful; see the notes after them.", "values": {"filled_shells": {"Cu 3d": {"electrons_per_atom": 9.5, "centre_eV": -2.73, "lower_mark_eV": -6.3, "upper_mark_eV": -0.2}, "Fe 3d": {"electrons_per_atom": 5.6, "centre_eV": -7.33, "lower_mark_eV": -9.3, "upper_mark_eV": -3.5}, "P 3p": {"electrons_per_atom": 1.0, "centre_eV": -6.83, "lower_mark_eV": -9.4, "upper_mark_eV": -3.8}, "Te 5s": {"electrons_per_atom": 0.7, "centre_eV": -13.61, "lower_mark_eV": -14.3, "upper_mark_eV": -6.1}, "Te 5p": {"electrons_per_atom": 1.3, "centre_eV": -9.8, "lower_mark_eV": -11.4, "upper_mark_eV": -5.2}, "O 2p": {"electrons_per_atom": 5.0, "centre_eV": -4.72, "lower_mark_eV": -8.7, "upper_mark_eV": -2.3}}, "shares_within_0.3_eV_of_the_valence_band_top_percent": {"Cu 3d": 82, "O 2p": 13, "Fe 3d": 1, "P 3p": 1, "the rest": 4}, "shares_within_0.3_eV_of_the_conduction_band_bottom_percent": {"Cu 3d": 64, "O 2p": 29, "Fe 3d": 1, "P 3p": 1, "the rest": 5}, "shares_of_the_highest_filled_state_percent": {"Cu 3d": 79, "O 2p": 16, "Fe 3d": 2, "P 3p": 1, "the rest": 2}, "shares_of_the_lowest_empty_state_percent": {"Cu 3d": 64, "O 2p": 28, "Fe 3d": 2, "P 3p": 1, "the rest": 5}, "other_spins_edge_below_the_valence_band_top_eV": 0.06, "other_spins_edge_above_the_conduction_band_bottom_eV": 0.47, "top_and_bottom_have_opposite_spins": true}, "structure": {"cell": {"a": 8.414, "b": 8.51, "c": 8.73, "alpha": 90.64, "beta": 118.27, "gamma": 119.59}, "sites": [["Cu", "1a", 0, 0, 0], ["Cu", "1a", 0.0622, 0.7093, 0.3772], ["Fe", "1a", 0.4231, 0.8177, 0.7822], ["Fe", "1a", 0.4553, 0.3416, 0.3116], ["Fe", "1a", 0.8419, 0.5354, 0.9177], ["P", "1a", 0.3427, 0.923, 0.1081], ["P", "1a", 0.3523, 0.1462, 0.6015], ["P", "1a", 0.6289, 0.6466, 0.0995], ["P", "1a", 0.6551, 0.739, 0.617], ["P", "1a", 0.9211, 0.2244, 0.1116], ["P", "1a", 0.9247, 0.4354, 0.5898], ["Te", "1a", 0.844, 0.0493, 0.4177], ["O", "1a", 0.1309, 0.2318, 0.1783], ["O", "1a", 0.1312, 0.5865, 0.5992], ["O", "1a", 0.1498, 0.1603, 0.547], ["O", "1a", 0.1502, 0.7512, 0.0952], ["O", "1a", 0.289, 0.9494, 0.6236], ["O", "1a", 0.3079, 0.0872, 0.104], ["O", "1a", 0.3894, 0.8997, 0.9666], ["O", "1a", 0.39, 0.1619, 0.448], ["O", "1a", 0.4887, 0.5116, 0.1599], ["O", "1a", 0.4985, 0.652, 0.9104], ["O", "1a", 0.5149, 0.8015, 0.6126], ["O", "1a", 0.5297, 0.5408, 0.4949], ["O", "1a", 0.5393, 0.3115, 0.7783], ["O", "1a", 0.545, 0.9698, 0.3055], ["O", "1a", 0.7344, 0.3898, 0.4014], ["O", "1a", 0.7559, 0.0385, 0.9479], ["O", "1a", 0.7868, 0.8619, 0.2407], ["O", "1a", 0.8047, 0.6193, 0.118], ["O", "1a", 0.8205, 0.7588, 0.8154], ["O", "1a", 0.8209, 0.888, 0.5673], ["O", "1a", 0.8738, 0.2117, 0.2666], ["O", "1a", 0.9153, 0.4891, 0.7481], ["O", "1a", 0.9225, 0.2461, 0.6021], ["O", "1a", 0.9382, 0.3983, 0.0718]], "relaxed_in": "r²SCAN+U (U = 3 eV on Cu and 2.5 eV on Fe)", "starting_structure": "a calculated one from the Materials Project"}, "ground_state": {"method": "r²SCAN+U", "program": "our DFT code", "energy_above_hull_meV_per_atom": 60, "magnetic_order": "ferrimagnetic"}, "notes_on_the_results": {"notes": ["What a shell has below the lowest energy that is counted, as in the 2s bands of N, O and F, is left out, so its count can be short. That limit may run through a band here, so the marks and centres of Te 5p may depend on it.", "The remaining notes are on the crystal's structure and ground state.", "The crystal's relaxation moved far from the starting structure.", "The crystal's relaxation began in space group R3 with 36 atoms in the primitive cell, and didn't keep that symmetry.", "The electrons with a U may settle in several states, and this is the lowest that a search found in this cell.", "The ground state's band edges weren't searched for again with spin–orbit coupling, so its gap with that may be too wide."]}, "run_times": {"this_property": ["Our DFT code, r²SCAN+U single point with density of states (36 atoms, 80 k-points, 576-point k-mesh for the density of states, spin-polarised): 14 min on 16 vCPUs (AMD EPYC)."]}}